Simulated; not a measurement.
{"material": "amorphous SiO₂/largely crystalline HfO₂ with an oxide layer of 50% Lu and 50% Pm", "family": "dipole layers between amorphous silica and largely crystalline hafnia", "design": {"dopant": "Lu", "codopant": "Pm", "share": 50}, "added_cations_1e14_per_cm2": {"Lu": 3.63, "Pm": 3.63}, "method": "Learned potentials made this structure. NEP89 quenched the two films, and PET-MAD relaxed them, and then, with every mass set to 25 u, melted the middle of the stack at 5000 K, held it at 3200 K for 4.5 ps, cooled it to 1400 K in 9 ps and then to 100 K, and relaxed it. r²SCAN in our DFT code at 500 eV (PAW, Γ point, dipole correction) then relaxed it for up to 12 steps, towards 0.12 eV/Å. Atoms tagged 0 stayed where the potentials put them, and those tagged 2 moved as one body. The undoped stacks' and crystalline oxides' values were calculated beforehand in our DFT code, with the same PAW files. A threshold shift is the vacuum step of a blank, which is the same stack with a layer of HfO₂, less this stack's. The learned potential is poor for open 4f shells, so it melted La in place of Pm, and only the DFT relaxation tells the two apart. There Pm is trivalent, with its 4f electrons held in the core, so their levels are left out of the gap.", "check_against_measurements": "This method missed its check: for six elements, differences between mean shifts were 0.32 V off, where 0.25 was allowed and predicting no change gives 0.44. That supports a large change's direction, and not its size. The other quantities are unchecked. No measured shift was compared for Lu. No measured shift was compared for Pm.", "limits": "There is no silicon channel, gate metal or fixed charge, and the layer was put at the interface by hand. The potentials have no explicit long-range electrostatics. PET-MAD's energies favour large dipoles more than r²SCAN's do, so it probably exaggerates differences between layers. The slab's free faces can set its gap. The melt's height is fixed by an assumed volume for each oxide, which the added thickness mostly repeats.", "note": "This is one small glass. Its step scatters from glass to glass by 0.6 to 1.2 V, depending on the layer, so only the mean of many is a prediction. A state's shares are as our DFT code divides it among the atoms, and another division would give other shares.", "caution": "Some of these results are doubtful; see the notes after them.", "zero_of_the_shifts": "The blank only adds HfO₂ to HfO₂, which should shift nothing, yet its vacuum step lies 0.26 ± 0.05 V from that of the stack with no layer, for an unknown cause. So the zero of these shifts is unsure by about that much, and those from the blank were mostly more negative than the measured ones.", "threshold_shift_of_all_cells_V": {"mean": -0.48, "standard_error": 0.073, "cells": 127, "mean_from_the_stack_with_no_layer": -0.215}, "r2SCAN": {"vacuum_step_hafnia_less_silica_eV": -1.111, "slab_gap_eV": 4.106, "highest_filled_state_shares": {"O": 0.92, "Si": 0.01, "Hf": 0.03, "Pm": 0.01, "Lu": 0.03}, "lowest_empty_state_shares": {"O": 0.39, "Si": 0.0, "Hf": 0.61, "Pm": 0.0, "Lu": 0.0}, "threshold_shift_V": -0.665, "largest_force_left_eV_per_angstrom": 0.085, "dopants": {"Lu": {"effective_coordination_number": 6.11, "oxygen_bond_angstrom": 2.241, "share_of_its_oxygens_on_Si": 0.45, "share_of_its_oxygens_on_Hf": 0.6}, "Pm": {"effective_coordination_number": 4.99, "oxygen_bond_angstrom": 2.36, "share_of_its_oxygens_on_Si": 0.73, "share_of_its_oxygens_on_Hf": 0.36}}, "Si_O_Si_bridges": 39, "oxygens_on_one_Si": 18, "O_O_bonds": 0}, "structure_from_the_learned_potentials": {"cell_angstrom": [10.5, 10.5, 30.0], "elements": "O O Si O Si Si Si O O O O Si O O O O O O O Si O Si O Si O Si Si O O Si O Si O O O O O Si O O Si O Si Si O O Si O O O O Si Si O O O Si O Si O O O O O O O O Si O Si Si O O O O O Hf O O Hf Hf Hf O O Hf O O O O O Hf O O Hf Hf Hf Hf O O O O O Hf O Hf O O O Hf O O O O O O O Hf Hf Hf Hf Hf O Hf Hf O O O O O O Hf O O Hf O O O Hf O O Hf O O O Pm O Pm O O O O O O Lu Pm Lu O O O Pm Lu O O Lu", "tags": "10101110010010010110101010010010010000111011101000000100111001110110001011212111111121122221121212111121122121122222111111212111111121111221111111111111111111111111", "positions_angstrom": [[3.366, 1.206, 10.221], [4.858, 1.587, 7.907], [5.084, 6.938, 9.765], [4.294, 5.002, 6.985], [0.815, 7.641, 14.576], [5.975, 3.063, 12.295], [0.406, 7.166, 11.74], [9.667, 4.363, 6.39], [8.791, 8.791, 8.533], [0.308, 5.604, 12.204], [9.619, 6.216, 8.053], [8.195, 3.984, 7.011], [4.43, 6.383, 11.081], [8.882, 0.385, 5.438], [7.023, 5.058, 6.654], [7.152, 2.334, 13.099], [2.601, 3.229, 6.174], [2.788, 0.399, 12.518], [9.564, 0.061, 10.044], [2.325, 1.642, 6.275], [1.957, 7.366, 11.418], [7.65, 1.052, 6.284], [5.904, 6.151, 14.526], [9.894, 7.629, 8.789], [7.427, 9.988, 11.556], [5.708, 5.776, 7.242], [1.197, 8.036, 6.514], [7.746, 0.628, 15.419], [0.794, 8.129, 8.111], [0.125, 5.529, 6.959], [5.872, 8.367, 10.03], [8.999, 10.402, 8.539], [2.305, 1.253, 7.878], [5.111, 9.168, 12.348], [0.942, 1.291, 5.532], [7.701, 0.554, 7.836], [5.988, 5.991, 8.83], [3.509, 1.893, 8.784], [8.912, 4.228, 11.285], [6.992, 7.314, 12.106], [7.139, 6.853, 13.687], [0.524, 9.231, 5.661], [6.433, 8.701, 11.527], [8.005, 4.697, 16.783], [4.95, 1.786, 12.085], [8.339, 3.732, 8.607], [3.315, 1.75, 11.839], [3.242, 3.494, 8.794], [4.696, 9.592, 7.35], [5.389, 7.23, 6.581], [7.774, 2.646, 6.232], [4.857, 0.524, 6.649], [4.173, 8.086, 7.258], [6.418, 3.742, 10.844], [3.883, 7.493, 8.752], [3.593, 0.827, 5.666], [7.935, 3.454, 10.235], [7.311, 3.599, 15.841], [9.462, 4.806, 12.732], [1.544, 5.079, 7.619], [6.196, 0.616, 5.751], [9.466, 0.793, 12.605], [0.12, 8.611, 15.702], [10.002, 3.772, 13.839], [0.556, 6.672, 5.893], [0.088, 7.97, 13.13], [8.392, 5.794, 13.469], [10.387, 0.167, 6.018], [2.803, 8.039, 6.398], [2.924, 4.26, 7.389], [8.653, 0.585, 11.281], [10.269, 0.291, 7.629], [7.379, 6.286, 20.133], [8.442, 1.182, 21.82], [6.098, 4.656, 22.738], [3.12, 8.202, 19.89], [1.823, 6.402, 23.715], [5.069, 6.434, 21.178], [9.598, 4.553, 17.107], [1.452, 6.624, 19.855], [8.93, 4.674, 19.716], [5.238, 4.117, 15.387], [0.639, 6.142, 15.304], [8.435, 8.44, 17.624], [9.508, 1.154, 23.492], [7.574, 2.926, 20.211], [10.402, 1.623, 15.84], [6.096, 1.155, 22.745], [8.294, 2.903, 23.839], [3.153, 8.154, 23.676], [6.986, 6.408, 22.12], [10.05, 10.088, 18.846], [9.911, 2.946, 19.202], [1.823, 9.899, 23.718], [4.037, 8.161, 21.782], [6.987, 2.905, 22.12], [6.306, 1.412, 16.941], [8.292, 6.398, 23.835], [5.207, 2.05, 15.201], [4.114, 4.69, 19.674], [8.502, 8.081, 21.723], [9.801, 6.526, 19.094], [9.51, 4.654, 23.48], [7.688, 9.953, 20.184], [4.314, 9.42, 18.144], [3.149, 1.152, 23.666], [0.072, 2.896, 22.776], [4.974, 2.816, 21.16], [6.986, 9.906, 22.123], [8.555, 4.695, 21.731], [2.594, 6.35, 21.761], [8.292, 9.9, 23.846], [0.071, 6.401, 22.779], [0.07, 9.9, 22.788], [6.096, 8.156, 22.747], [0.783, 4.649, 24.552], [4.105, 4.666, 21.848], [4.091, 1.054, 21.877], [3.017, 6.541, 16.236], [1.251, 2.86, 20.133], [4.133, 2.677, 18.999], [7.923, 6.221, 16.264], [9.508, 8.154, 23.488], [8.961, 8.448, 19.612], [3.151, 4.656, 23.664], [0.489, 8.304, 20.348], [5.075, 0.868, 18.564], [2.573, 9.882, 21.85], [5.156, 3.177, 17.394], [7.318, 4.733, 18.276], [5.655, 5.924, 19.0], [5.038, 9.884, 21.238], [0.783, 1.154, 24.562], [8.865, 1.246, 19.771], [0.669, 4.814, 20.342], [5.645, 7.858, 18.605], [2.515, 3.161, 21.819], [1.822, 2.901, 23.713], [0.782, 8.148, 24.56], [0.399, 1.103, 20.584], [1.55, 10.026, 19.894], [1.787, 6.441, 17.843], [5.677, 9.987, 16.553], [2.964, 1.307, 20.161], [0.94, 3.535, 16.105], [2.446, 7.502, 14.417], [5.925, 0.194, 14.0], [8.045, 1.185, 17.932], [5.158, 4.094, 13.237], [2.657, 3.176, 12.031], [7.24, 8.29, 14.47], [3.245, 4.711, 15.234], [4.97, 5.794, 16.983], [9.397, 10.332, 16.686], [3.105, 5.338, 12.644], [9.876, 6.866, 16.929], [10.019, 7.473, 10.414], [2.234, 3.036, 18.366], [8.036, 1.868, 10.482], [3.201, 9.203, 11.096], [6.304, 7.741, 16.349], [3.987, 8.197, 16.56], [2.421, 10.051, 18.154], [8.945, 1.971, 14.221]]}, "structure_after_r2SCAN": {"cell_angstrom": [10.5, 10.5, 30.0], "elements": "O O Si O Si Si Si O O O O Si O O O O O O O Si O Si O Si O Si Si O O Si O Si O O O O O Si O O Si O Si Si O O Si O O O O Si Si O O O Si O Si O O O O O O O O Si O Si Si O O O O O Hf O O Hf Hf Hf O O Hf O O O O O Hf O O Hf Hf Hf Hf O O O O O Hf O Hf O O O Hf O O O O O O O Hf Hf Hf Hf Hf O Hf Hf O O O O O O Hf O O Hf O O O Hf O O Hf O O O Pm O Pm O O O O O O Lu Pm Lu O O O Pm Lu O O Lu", "tags": "10101110010010010110101010010010010000111011101000000100111001110110001011212111111121122221121212111121122121122222111111212111111121111221111111111111111111111111", "positions_angstrom": [[3.419, 1.21, 10.234], [4.858, 1.587, 7.907], [5.103, 6.992, 9.756], [4.294, 5.002, 6.985], [1.085, 7.921, 14.34], [6.064, 3.24, 12.197], [0.593, 7.321, 11.582], [9.667, 4.363, 6.39], [8.791, 8.791, 8.533], [0.59, 5.75, 12.048], [9.619, 6.216, 8.053], [8.195, 3.984, 7.011], [4.534, 6.431, 11.104], [8.882, 0.385, 5.438], [7.023, 5.058, 6.654], [7.273, 2.546, 12.985], [2.601, 3.229, 6.174], [2.936, 0.567, 12.609], [9.585, 0.079, 10.029], [2.325, 1.642, 6.275], [2.101, 7.565, 11.17], [7.65, 1.052, 6.284], [6.192, 6.319, 14.319], [9.894, 7.629, 8.789], [7.446, 10.152, 11.529], [5.708, 5.776, 7.242], [1.197, 8.036, 6.514], [7.962, 0.875, 15.214], [0.794, 8.129, 8.111], [0.125, 5.529, 6.959], [5.793, 8.492, 10.045], [8.999, 10.402, 8.539], [2.305, 1.253, 7.878], [5.275, 9.247, 12.453], [0.942, 1.291, 5.532], [7.701, 0.554, 7.836], [5.988, 5.991, 8.83], [3.509, 1.893, 8.784], [9.125, 4.297, 11.206], [7.18, 7.421, 11.903], [7.413, 7.031, 13.488], [0.524, 9.231, 5.661], [6.51, 8.814, 11.49], [8.267, 5.03, 16.497], [5.069, 1.935, 11.992], [8.339, 3.732, 8.607], [3.419, 1.871, 11.822], [3.242, 3.494, 8.794], [4.696, 9.592, 7.35], [5.389, 7.23, 6.581], [7.774, 2.646, 6.232], [4.857, 0.524, 6.649], [4.173, 8.086, 7.258], [6.557, 3.911, 10.781], [3.883, 7.493, 8.752], [3.593, 0.827, 5.666], [8.054, 3.54, 10.222], [7.578, 3.916, 15.567], [9.732, 4.981, 12.576], [1.544, 5.079, 7.619], [6.196, 0.616, 5.751], [9.556, 0.93, 12.556], [0.427, 8.905, 15.468], [10.305, 4.01, 13.722], [0.556, 6.672, 5.893], [0.274, 8.168, 12.938], [8.686, 6.008, 13.263], [10.387, 0.167, 6.018], [2.803, 8.039, 6.398], [2.924, 4.26, 7.389], [8.724, 0.683, 11.252], [10.269, 0.291, 7.629], [7.604, 6.664, 19.839], [8.663, 1.583, 21.525], [6.325, 5.061, 22.438], [3.361, 8.621, 19.587], [2.05, 6.807, 23.414], [5.291, 6.827, 20.879], [9.855, 4.888, 16.854], [1.675, 7.004, 19.6], [9.167, 5.05, 19.425], [5.451, 4.402, 15.172], [0.952, 6.436, 15.101], [8.681, 8.773, 17.361], [9.735, 1.558, 23.192], [7.814, 3.329, 19.922], [10.607, 1.936, 15.66], [6.323, 1.56, 22.445], [8.521, 3.308, 23.539], [3.38, 8.559, 23.376], [7.213, 6.813, 21.819], [10.29, 10.461, 18.584], [10.154, 3.326, 18.927], [2.05, 10.304, 23.418], [4.272, 8.57, 21.488], [7.214, 3.309, 21.82], [6.533, 1.694, 16.694], [8.519, 6.803, 23.535], [5.446, 2.309, 15.001], [4.308, 5.063, 19.383], [8.727, 8.464, 21.428], [10.051, 6.905, 18.849], [9.737, 5.059, 23.18], [7.925, 10.335, 19.904], [4.486, 9.743, 17.825], [3.376, 1.556, 23.366], [0.299, 3.3, 22.476], [5.216, 3.215, 20.853], [7.214, 10.31, 21.823], [8.79, 5.103, 21.436], [2.821, 6.761, 21.465], [8.519, 10.304, 23.545], [0.298, 6.806, 22.479], [0.297, 10.304, 22.488], [6.323, 8.56, 22.446], [1.01, 5.054, 24.252], [4.337, 5.06, 21.552], [4.318, 1.46, 21.583], [3.228, 6.833, 15.986], [1.487, 3.244, 19.835], [4.345, 3.042, 18.689], [8.209, 6.556, 15.975], [9.735, 8.559, 23.188], [9.2, 8.823, 19.345], [3.378, 5.06, 23.364], [0.725, 8.694, 20.091], [5.247, 1.195, 18.256], [2.808, 10.286, 21.555], [5.457, 3.526, 17.16], [7.563, 5.118, 17.978], [5.874, 6.277, 18.714], [5.269, 10.292, 20.947], [1.01, 1.559, 24.261], [9.112, 1.632, 19.486], [0.906, 5.186, 20.072], [5.847, 8.195, 18.308], [2.754, 3.54, 21.528], [2.049, 3.306, 23.412], [1.009, 8.553, 24.26], [0.635, 1.494, 20.314], [1.776, 10.414, 19.6], [2.03, 6.811, 17.608], [5.891, 10.269, 16.249], [3.18, 1.709, 19.857], [1.146, 3.835, 15.897], [2.703, 7.773, 14.088], [6.172, 0.454, 13.823], [8.286, 1.537, 17.672], [5.218, 4.296, 13.072], [2.753, 3.298, 11.948], [7.502, 8.508, 14.201], [3.411, 4.959, 15.014], [5.157, 6.118, 16.716], [9.651, 10.644, 16.438], [3.171, 5.432, 12.535], [10.146, 7.199, 16.696], [10.025, 7.498, 10.393], [2.447, 3.42, 18.026], [8.12, 1.957, 10.456], [3.392, 9.347, 11.288], [6.548, 8.063, 16.09], [4.172, 8.502, 16.27], [2.618, 10.435, 17.847], [9.116, 2.275, 14.077]]}, "notes_on_the_results": {"known_limit": "Where our DFT code holds a lanthanide's 4f shell in the core, it uses pslibrary's PAW files with an added f projector. That projector was set by agreement with VASP, so a repeat in VASP isn't wholly independent. "}, "run_times": ["melt and quench of 2 cells with the learned potential PET-MAD, 64 runs (164 atoms): 2,799 to 5,466 s each on 4 vCPUs (AMD EPYC, Intel Xeon).", "r²SCAN relaxation in our DFT code, 128 runs (164 atoms): 192 to 1,588 s each on 16 vCPUs (AMD EPYC, Intel Xeon).", "HSE06 single point in our DFT code, 4 runs (164 atoms): 889 to 1,066 s each on 16 vCPUs (Intel Xeon)."]}